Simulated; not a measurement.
{"formula": "KTaBr3Cl3", "space_group": "R3m", "property": "relaxed structure and formation energy", "method": {"name": "r²SCAN+rVV10", "program": "dft"}, "notes": ["A learned potential took the relaxation's first steps, and DFT finished it. No distortion of lower symmetry was looked for, except any that an order of spins or orbitals brings, so the crystal may be unstable against one.", "The values with spin–orbit coupling rest on a further run, with no atom moved. All the others leave it out.", "The hull is built from a list of measured and predicted phases of these elements, in the same method. Most of those were relaxed by a learned potential and then loosely by DFT, which in a few left the potential's cell as it was.", "In our tests the cohesive energies of 22 transition metals missed by 0.4 eV per atom on average, and a compound carries its elements' errors in proportion.", "The formation energy is relative to bcc K, bcc Ta, solid Br₂ and Cl₂ molecules.", "Our list of phases has no other structure of this formula, so none was compared.", "The gap of a halide in r²SCAN+rVV10 is typically 25 to 35% too narrow, by our tests.", "With spin–orbit coupling a gap in r²SCAN+rVV10 is usually too narrow, so it needn't be nearer the real one than the gap without."], "values": {"formation_energy_eV_per_atom": -1.555, "energy_above_hull_meV_per_atom": 30, "cohesive_energy_eV_per_atom": 3.76, "band_gap_eV": 2.17, "gap_is_direct": false, "least_direct_gap_eV": 2.18, "density_g_per_cm3": 3.65, "volume_Å3_per_atom": 32.24, "magnetic_order": "none", "formation_energy_with_spin_orbit_eV_per_atom": -1.553, "band_gap_with_spin_orbit_eV": 2.04, "least_direct_gap_with_spin_orbit_eV": 2.04, "dimensions_of_bonding": 3, "is_polar": true, "nearest_neighbours_Å": {"Ta–Cl": 2.35, "Ta–Br": 2.52, "K–Br": 3.56}, "neighbours": {"K": "6 Br (3 at 3.56 and 3 at 3.57 Å) and 6 Cl at 3.59 Å [KBr₆Cl₆ cuboctahedron]", "Ta": "3 Cl at 2.35 Å and 3 Br at 2.52 Å [TaCl₃Br₃ octahedron]", "Br": "1 Ta at 2.52 Å and 2 K at 3.56 and 3.57 Å", "Cl": "1 Ta at 2.35 Å and 2 K at 3.59 Å"}, "lowest_mixture_of_other_formulas": [{"formula": "KTaBr6", "space_group": "C2/c", "share_of_atoms": 0.5, "formation_energy_eV_per_atom": -1.304, "structure_is_by_analogy": true}, {"formula": "KTaCl6", "space_group": "C2/c", "share_of_atoms": 0.5, "formation_energy_eV_per_atom": -1.865, "structure_is_from": "the Materials Project"}], "energy_above_that_mixture_meV_per_atom": 30}, "structure": {"cell": {"a": 7.167, "c": 17.391}, "sites": [["K", "3a", 0, 0, 0], ["Ta", "3a", 0, 0, 0.2524], ["Br", "9b", 0.1689, 0.8311, 0.8341], ["Cl", "9b", 0.156, 0.844, 0.329]], "relaxed_in": "r²SCAN+rVV10", "before_relaxation": {"source": "a calculated one, made by putting other elements into a structure from the Materials Project or the Crystallography Open Database and relaxing it with the learned potential PET-OMat", "space_group": "R3m", "cell": {"a": 7.463, "c": 18.219}, "sites": [["K", "3a", 0, 0, 0], ["Ta", "3a", 0, 0, 0.2507], ["Br", "9b", 0.1736, 0.8264, 0.8362], ["Cl", "9b", 0.15, 0.85, 0.325]]}}, "notes_on_the_results": {"notes": ["No moments survive from a start with parallel spins.", "The band gap is indirect, from Γ to the zone-boundary point k = (0, 0.5, 1). The least direct gap lies at Γ. Here k is in the reciprocal axes of the conventional cell."], "on_the_method": {"known_error": "On compounds with a large volume per atom in our tests, it missed measured formation enthalpies by 0.06 eV per atom and volumes by 1.7% on average. Its competing phases and elements may have used any of our builds. Put on one zero, their energies agreed within 0.13 meV per atom in nine of ten, but about one magnetic run in fifty ended in another state."}}, "run_times": {"relaxation_and_ground_state": ["The learned potential PET-MAD, first guess at the structure, which DFT may not use (8 atoms): 12 s on 4 vCPUs (AMD EPYC).", "r²SCAN+rVV10 single point, 3 runs (8 atoms): from 6 s (3×3×3 k-mesh) to 17 s (196 k-points) on 4 vCPUs (Intel Xeon), summing to 39 s.", "r²SCAN+rVV10 relaxation (8 atoms, 50 k-points, 6 steps): 28 s on 4 vCPUs (Intel Xeon).", "r²SCAN+rVV10 single point with band energies, 2 runs (8 atoms, 50 k-points): 10 s (bands at 8 k-points) and 24 s (bands at 33 k-points) on 4 vCPUs (Intel Xeon).", "r²SCAN+rVV10+SOC single point with band energies (8 atoms, 3×3×3 k-mesh, bands at 6 k-points): 13 s on 4 vCPUs (Intel Xeon).", "r²SCAN+rVV10+SOC single point with band energies (8 atoms, 3×3×3 k-mesh, with a search for the band edges over many further k-points): 4 s on 16 vCPUs (AMD EPYC).", "Together these used 9.5 vCPU-minutes."]}}